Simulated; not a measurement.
{"formula": "LaAgOS", "space_group": "P4/nmm", "property": "orbital make-up of the electronic states", "method": {"name": "r²SCAN, with Löwdin's projections of the states", "program": "our DFT code", "known_error": "In our tests on 61 crystals, our DFT code and VASP agreed within 0.05 eV on a centre and 1 point on a share nine times in ten, but another choice of orbitals often changes a share by 10 to 60% of itself, and typically moves a centre by 0.1 eV, or by 0.3 for an early metal's d and 0.7 for a metal's p."}, "notes": ["Our DFT code projects the states on free atoms' orbitals, made orthogonal by Löwdin's method, and our own script averages over energy, so counts and shares are approximate.", "A shell's centre is the mean energy of the middle 80% of its filled states, over all its element's atoms, and its marks are the means around their 10% and 90% points. Its count includes its share of the bonds, so a formally empty shell has one too.", "What a shell has below the lowest energy that is counted, as in the 2s bands of N, O and F, is left out, so its count can be short.", "Energies are from the valence-band top, and states are counted down to −12 eV. A shell may have gaps between its marks, so its centre is a mean and needn't be a level. Weight in a distant band can pull a mark far out, and the centre too.", "The shares of the highest filled and the lowest empty state are means over any states that are degenerate with them. Those within 0.3 eV can differ, since a flatter band nearby can outweigh that state.", "The d shell of La is wide enough to take in part of the neighbours' states, so its weight in the filled states can be too high.", "The f shell of La is empty in the free atom, so its count is mixed in from other states, and its weight in the filled states depends much on the projection.", "The remaining notes are on the crystal's structure and ground state.", "r²SCAN puts Cu's and Ag's filled d levels too high, so such a compound's gap is typically 0.6 to 1.1 eV too narrow, and can close."], "caution": "Some of these results are doubtful; see the notes after them.", "structure": {"origin_choice": 2, "cell": {"a": 4.069, "c": 9.099}, "sites": [["Ag", "2a", 0.75, 0.25, 0], ["La", "2c", 0.25, 0.25, 0.3646], ["O", "2b", 0.75, 0.25, 0.5], ["S", "2c", 0.25, 0.25, 0.8081]], "relaxed_in": "r²SCAN", "starting_structure": "a measured one from the Crystallography Open Database"}, "values": {"filled_shells": {"Ag 4d": {"electrons_per_atom": 9.8, "centre_eV": -3.59, "lower_mark_eV": -4.8, "upper_mark_eV": -1.6}, "La 5d": {"electrons_per_atom": 1.2, "centre_eV": -3.09, "lower_mark_eV": -4.2, "upper_mark_eV": -1.6}, "La 4f": {"electrons_per_atom": 0.2, "centre_eV": -2.21, "lower_mark_eV": -3.3, "upper_mark_eV": -0.8}, "O 2p": {"electrons_per_atom": 4.7, "centre_eV": -2.69, "lower_mark_eV": -3.5, "upper_mark_eV": -1.7}, "S 3p": {"electrons_per_atom": 4.9, "centre_eV": -2.39, "lower_mark_eV": -4.7, "upper_mark_eV": -0.6}}, "shares_within_0.3_eV_of_the_valence_band_top_percent": {"S 3p": 68, "Ag 4d": 20, "O 2p": 6, "La 5d": 2, "La 4f": 1, "the rest": 2}, "shares_within_0.3_eV_of_the_conduction_band_bottom_percent": {"S 3p": 28, "La 5d": 4, "O 2p": 1, "La 4f": 1, "the rest": 65}, "shares_of_the_highest_filled_state_percent": {"S 3p": 69, "Ag 4d": 19, "O 2p": 9, "La 5d": 1, "the rest": 2}, "shares_of_the_lowest_empty_state_percent": {"S 3p": 25, "La 5d": 3, "the rest": 72}}, "ground_state": {"method": "r²SCAN", "program": "our DFT code", "energy_above_hull_meV_per_atom": 0, "magnetic_order": "none"}, "notes_on_the_results": {"notes": ["The rest of the states lies in shells that aren't named, such as most elements' outer s, or in no orbital, as between the atoms. At the conduction-band bottom it is so large that the named shells are a poor description. Most metals' empty p shells aren't projected on, so their neighbours' counts and shares take in part of that weight."]}, "run_times": {"this_property": ["Our DFT code, r²SCAN single point with density of states (8 atoms, 108 k-points, 1,176-point k-mesh for the density of states): 5 s on 16 vCPUs (AMD EPYC)."]}}